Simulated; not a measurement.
{"formula": "BaLa2VN4", "space_group": "Cmcm", "property": "plasma frequency and Fermi velocity", "method": {"name": "r²SCAN", "program": "The DFT code and BoltzTraP2 26.3.1", "known_error": "In our tests on 28 metals, its plasma frequencies missed the measured ones by 13% in the median and were mostly too high, most of all in the magnets Fe and FeSn, at 1.7 and 2.6 times the measured."}, "notes": ["BoltzTraP2 interpolated the bands from 147 irreducible k-points. The sums over the Fermi surface are at 300 K, without spin–orbit coupling. The plasma frequency is Drude's, unscreened. All electrons are taken to have one mean free path λ, which isn't calculated. Correlations that make electrons heavier are left out.", "These are the figures of the magnetic order that is given, and can change much with that order."], "caution": "The crystal's structure or ground state is in some doubt; see the notes after the results.", "values": {"plasma_frequency_eV": 2.38, "rms_fermi_velocity_1e5_m_per_s": 3.14, "resistivity_times_mean_free_path_1e-16_ohm_m2": 28.6, "lowest_plasma_frequency_eV": 1.99, "highest_plasma_frequency_eV": 2.92, "resistivity_times_mean_free_path_along_best_axis_1e-16_ohm_m2": 18.5, "resistivity_times_mean_free_path_along_worst_axis_1e-16_ohm_m2": 41.2, "spin_polarisation_of_current_percent": 15}, "structure": {"cell": {"a": 3.579, "b": 12.758, "c": 12.47}, "sites": [["Ba", "4c", 0, 0.09, 0.25], ["La", "8f", 0, 0.3697, 0.0411], ["V", "4c", 0, 0.8193, 0.25], ["N", "4a", 0, 0, 0], ["N", "4c", 0, 0.3897, 0.25], ["N", "8f", 0, 0.2592, 0.6328]], "relaxed_in": "r²SCAN", "starting_structure": "a calculated one from the Alexandria database"}, "ground_state": {"method": "r²SCAN", "program": "dft", "energy_above_hull_meV_per_atom": 86, "magnetic_order": "ferromagnetic", "kind_of_order_is_decided_in_this_method": false}, "notes_on_the_results": {"notes": ["The plasma frequency is 2.92 eV along a, 2.13 along b and 1.99 along c, with a root mean square of 2.38.", "The resistivity times λ is 18.5 × 10⁻¹⁶ Ω m² along a, 37.7 along b and 41.2 along c, with a harmonic mean of 28.6.", "The mean plasma frequency is 1.81 eV for the majority spin and 1.55 eV for the minority spin, which add in squares. In these sums the two spins have 0.27 and 0.12 states per eV and atom, with root-mean-square velocities of 2.85 and 3.72 × 10⁵ m/s. With one relaxation time, the current's spin polarisation is 15%, in favour of the majority spin.", "The remaining notes are on the crystal's structure and ground state.", "The magnetic order is undecided, since the lowest states are too close to rank with confidence. DFT often gives a metal weak moments that the real one lacks, so this one's may not be real."]}, "run_times": {"this_property": ["r²SCAN single point with band energies, 3 runs (16 atoms, 300 k-points, spin-polarised): from 29 s (bands at 68 k-points) to 3.0 min (bands at 320 k-points) on 16 vCPUs, summing to 4.0 min.", "BoltzTraP2, band interpolation and Boltzmann transport, 2 runs (16 atoms, 10 bands): 4 s (68 irreducible k-points) and 4 s (147 irreducible k-points) on 4 vCPUs (AMD EPYC).", "Together these used 65 vCPU-minutes."]}}